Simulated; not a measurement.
{"formula": "GaAlSb2", "space_group": "I-42d", "property": "point defect", "of": {"defect": "Ga vacancy"}, "method": {"name": "HSE06 supercell at one k-point, with the atoms held where r²SCAN+rVV10 left them after a search in PBEsol, and corrected for its size, with a higher spin's energy counted from its closed shell's by a second code", "program": "VASP 6.6.1, with our DFT code for the band gap and the permittivities, our DFT code for the energy of a higher spin against its closed shell, and pydefect 0.10.1 for the correction", "known_error": "This sort of defect wasn't checked systematically, but donors' levels deeper than 0.1 eV were 0.3 eV from measured ones on average, and anion vacancies' 0.5 eV. None of those checks against measurement had a state whose energy was counted from its closed shell's by a second code, as one is here."}, "notes": ["Charges from +1 to −3 were calculated, in a supercell of 48 atoms whose images lie 11.5 Å apart. There, at one mean-value k-point, away from Γ, VASP relaxed 16 defect structures with PBEsol, and then, with r²SCAN+rVV10, the best at each charge that the defect held. A relaxation stops, often at its first step in the second functional, once it is predicted to gain under 4 meV more in the first or 8 meV in the second, and that gain is counted. One that runs out of steps may have up to 50 meV left. The size correction (after Kumagai and Oba) uses a static permittivity of 13.4 to 13.5 by axis.", "At a charge of −1 or above, the vacancy's holes can bond the anions around it in many ways. So further starting structures brought those anions together, or moved one towards the empty site. The most promising new structures, if any, were also relaxed in r²SCAN+rVV10, and count where it finds them clearly lower. A still lower one isn't ruled out.", "The remaining notes are on the crystal's structure and ground state.", "Without spin–orbit coupling, a narrow gap in r²SCAN+rVV10 of a compound of Sb, Te, Hg or Tl can be too wide as well as too narrow.", "With spin–orbit coupling a gap in r²SCAN+rVV10 is usually too narrow, so it needn't be nearer the real one than the gap without."], "caution": "Some of these results are doubtful; see the notes after them.", "structure": {"cell": {"a": 6.141, "c": 12.228}, "sites": [["Ga", "4a", 0, 0, 0], ["Al", "4b", 0, 0, 0.5], ["Sb", "8d", 0.2476, 0.25, 0.125]], "relaxed_in": "r²SCAN+rVV10", "starting_structure": "a calculated one from the Alexandria database"}, "values": {"host_band_gap_eV": 1.42, "stable_charges": null, "transition_levels": [{"charges": "+1/-1", "above_valence_band_eV": null, "below_conduction_band_eV": null}, {"charges": "-1/-2", "above_valence_band_eV": 0.53, "below_conduction_band_eV": 0.89}, {"charges": "-2/-3", "above_valence_band_eV": 0.89, "below_conduction_band_eV": 0.52}]}, "ground_state": {"method": "r²SCAN+rVV10", "program": "our DFT code", "energy_above_hull_meV_per_atom": 3, "magnetic_order": "none"}, "notes_on_the_results": {"notes": ["VASP then ran HSE06 on five of the defect's structures and on the perfect cell, with the atoms held. Those are the states that were stable in r²SCAN or might become so, and the hybrid hasn't tested any other charge. The valence-band top is the perfect cell's highest level, moved by r²SCAN's step from its k-point to the true top, and the gap of 1.4 eV is HSE06's by our DFT code. These values leave out spin–orbit coupling, which narrows the ground state's gap by 0.21 eV.", "As the Fermi level rises through the gap, the defect's charge seems to go from +1 to −1, then −2, then −3. (+1/−1) isn't settled: at a charge of 0, a further hole may well be held like the one before it, but this method can't show by how much. Whatever that state's energy, the charges +1 and −1 cross 0.15 eV above the valence-band top and 1.27 eV below the conduction-band bottom, so the acceptor level is at least that deep. The charge of +1 may not be stable at all, since the state at a charge of 0 may lie lower. (−1/−2) lies 0.53 eV above the valence-band top and 0.89 eV below the conduction-band bottom. (−2/−3) lies 0.89 eV above the valence-band top and 0.52 eV below the conduction-band bottom.", "Counting from the valence-band top, the study from r²SCAN+rVV10's energies, in the same gap, has (+1/−1) at 0.08 eV; (−1/−2) at 0.40 eV; (−2/−3) at 0.70 eV.", "At a charge of −3, its 4 nearest Sb (at first 2.65 Å away) move about 0.3 Å inwards. At a charge of −2, with one unpaired electron and 47% of the atoms' spin on two Sb, its 4 nearest Sb (at first 2.65 Å away) move about 0.3 Å inwards. At a charge of −1, with two unpaired electrons and 45% of the atoms' spin on three Sb, its 4 nearest Sb (at first 2.65 Å away) move about 0.25 Å inwards. At a charge of +1, one Sb atom nearby moves 2.3 Å, into the empty site, and then has 3 Sb at 2.84 to 2.88 Å.", "Where a closed shell's last filled and first empty orbitals lay close in energy and were at least partly localised, our DFT code relaxed it in r²SCAN+rVV10 both without spin and as a triplet. For the charge of −1, where they lay 0.25 eV apart, the triplet lies 0.05 eV higher than the closed shell. So the spin at −1 is unsure in r²SCAN+rVV10. Our DFT code then ran HSE06 on both spins, each held at its own structure in r²SCAN+rVV10. The higher spin's energy is VASP's for the closed shell plus our DFT code's difference, and its atoms' spins are our DFT code's, by Hirshfeld's partition. In HSE06 the triplet at −1 is 0.01 eV lower than the closed shell, and takes its place. That is too near for HSE06 to settle the spin. No state with opposed spins and no net moment was sought.", "At a charge of −1 and −2 a carrier has a wide orbital, which in so small a cell gains up to 0.09 eV too much by exchange with itself, so it may be bound that much less.", "These further numbers aren't settled. By HSE06's own states, at +1, 0, −1, −2 and −3, (0/−1) lies 0.35 eV inside the valence band. The energy of so spread a hole depends on the cell. At its one k-point, the perfect crystal's highest filled level lies 0.20 eV below the valence-band top, and the hole gains up to 0.09 eV by exchange with itself.", "No charge more positive than +1 was calculated, though one was stable low in the gap for most such vacancies that we took further, so a level may be missing. Each charge's spin was chosen at a k-point that splits degenerate levels, and in PBEsol unless another came close there or a triplet was run as above, so a higher one may be the true one. At a charge of +1 it has in effect become Sb on Ga's site beside a vacancy of Sb. No barrier to that change was calculated, so a plain vacancy may persist, with other levels. Only the nearest neighbours are listed, so longer bonds may be left out."]}, "run_times": {"this_property": ["Our DFT code, r²SCAN single point, 2 runs (8 atoms): 7 s (36 k-points) and 7 s (200 k-points) on 4 vCPUs (AMD EPYC).", "Our DFT code, r²SCAN single point with band energies, 3 runs (8 atoms): from 7 s (75 k-points, bands at 4 k-points) to 10 s (36 k-points, bands at 49 k-points) on 4 vCPUs (AMD EPYC), summing to 25 s.", "Our DFT code, HSE06 single point with band energies (8 atoms, 75 k-points, bands at 5 k-points): 89 s on 16 vCPUs (AMD EPYC).", "Our DFT code, r²SCAN DFPT Γ-point phonons, permittivity and Born charges with their ground state (8 atoms, 5×5×5 k-mesh, 9×9×9 k-mesh for the density and further k-points of its own for the field's response): 80 s on 16 vCPUs (AMD EPYC).", "pydefect, finite-size charge corrections, 24 runs: 2 to 3 s each on 4 vCPUs, summing to 51 s.", "Our DFT code, r²SCAN+rVV10 relaxation of a supercell's atoms, to compare its spins, 2 runs (47 atoms, 1 k-point): 34 s (1 step) and 2.8 min (spin-polarised, 3 steps) on 4 vCPUs (Intel Xeon).", "Our DFT code, HSE06 single point of a supercell, to compare its spins, 2 runs (47 atoms, 1 k-point): 2.8 min and 5.7 min (spin-polarised) on 4 vCPUs (Intel Xeon).", "Its runs, timed or not, include those on the perfect crystal, and the semilocal search for the defect's structures."]}}